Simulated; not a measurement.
{"series": "CH2C(C)CH* + O* → CH2C(C)C* + OH*, on the clean faces of conductors", "what_changes": "the face", "about": "These values are gathered from the members' own records, and the series may have further members that aren't given here. A pair of members is compared in the methods that have both. The methods disagree on it if two put it in opposite orders, each by more than any stated margin, and it's otherwise too close to tell if one is within that margin. Signs are counted likewise. A percentage is null where the mean size is within the margin. Agreement between methods doesn't show that they're right.", "quantities": [{"quantity": "the reaction's energy, in eV", "methods_and_checks": ["Plane-wave PAW DFT. rev-vdW-DF2 made the structures and vibrations, from starts that learned potentials proposed, and r²SCAN+rVV10, optB88-vdW and RPBE are single points on those structures. optB88-vdW is close kin to rev-vdW-DF2, so their agreement shows little, and RPBE has no dispersion, so it binds large fragments too weakly. A star marks what is adsorbed. Each fragment is alone in its cell on a clean face, where a film that grows is crowded and rough. Energies are electronic, with no zero-point energy unless they say so. Against 9 binding energies of H, O and small molecules on Ru, Rh and Ir, derived from measurements, the mean absolute error was 0.33 eV (29% of the mean size) in rev-vdW-DF2, 0.49 (43%) in r²SCAN+rVV10, 0.33 (29%) in optB88-vdW and 0.29 (25%) in RPBE. In rev-vdW-DF2, all of them were too strong. RPBE's error is mostly that of NH₃ and two alkanes, which it binds too weakly or not at all. In rev-vdW-DF2, 7 differences between them of over 0.2 eV (0.61 on average) were 25% off, and 100% had the right sign. So rev-vdW-DF2 missed our pass mark (0.2 eV and 25%, with differences under 50% off and 85% right in sign). Trends between faces are barely tested. No measured case had a halogen, a precursor or a large ligand, or was on Mo or a compound."], "members": [{"member": "Ru(0001)", "rev-vdW-DF2": 0.93, "r²SCAN+rVV10": 0.94, "optB88-vdW": 1.01, "RPBE": 1.0}, {"member": "Ru(10-15)", "rev-vdW-DF2": 0.28, "r²SCAN+rVV10": 0.23, "optB88-vdW": 0.36, "RPBE": 0.34}], "agreement": {"margin": 0.05, "all methods but RPBE": {"on_each_member's_sign": {"agree": 2, "disagree": 0}, "on_each_pair's_order": {"agree": 1, "disagree": 0}}, "all methods": {"on_each_member's_sign": {"agree": 2, "disagree": 0}, "on_each_pair's_order": {"agree": 1, "disagree": 0}}, "r²SCAN+rVV10 against rev-vdW-DF2": {"on_each_member's_sign": {"agree": 2, "disagree": 0}, "on_each_pair's_order": {"agree": 1, "disagree": 0}, "mean_difference": -0.02, "mean_absolute_difference_as_percent_of_the_mean_size": 5.0, "mean_absolute_difference_in_changes_between_members_as_percent_of_their_mean_size": 9.2}, "optB88-vdW against rev-vdW-DF2": {"on_each_member's_sign": {"agree": 2, "disagree": 0}, "on_each_pair's_order": {"agree": 1, "disagree": 0}, "mean_difference": 0.08, "mean_absolute_difference_as_percent_of_the_mean_size": 13.2, "mean_absolute_difference_in_changes_between_members_as_percent_of_their_mean_size": 0.0}, "RPBE against rev-vdW-DF2": {"on_each_member's_sign": {"agree": 2, "disagree": 0}, "on_each_pair's_order": {"agree": 1, "disagree": 0}, "mean_difference": 0.065, "mean_absolute_difference_as_percent_of_the_mean_size": 10.7, "mean_absolute_difference_in_changes_between_members_as_percent_of_their_mean_size": 1.5}}}, {"quantity": "the barrier, as the rise from the reactants to the highest of them, the top and the products, in eV", "methods_and_checks": ["Plane-wave PAW DFT. rev-vdW-DF2 made the structures and vibrations, from starts that learned potentials proposed, and r²SCAN+rVV10, optB88-vdW and RPBE are single points on those structures. optB88-vdW is close kin to rev-vdW-DF2, so their agreement shows little, and RPBE has no dispersion, so it binds large fragments too weakly. A star marks what is adsorbed. Each fragment is alone in its cell on a clean face, where a film that grows is crowded and rough. Energies are electronic, with no zero-point energy unless they say so. Against 15 barriers of small molecules on Ru, Rh, Ir and NiAl, derived from measurements (three are those of functionals that match molecular beams, one of them RPBE), the mean absolute error was 0.41 eV (46% of the mean size) in rev-vdW-DF2, 0.50 (55%) in r²SCAN+rVV10, 0.35 (39%) in optB88-vdW and 0.16 (18%) in RPBE. On average rev-vdW-DF2 put the 7 from the gas 0.56 eV (77%) too low, the 5 splittings on the surface 0.29 eV (31%) too low and the 3 recombinations 0.28 eV (22%) too high. In rev-vdW-DF2, 29 differences between them of over 0.2 eV (0.87 on average) were 58% off, and 86% had the right sign. So rev-vdW-DF2 missed our pass mark (0.2 eV and 25%, with differences under 50% off and 85% right in sign). RPBE met it. Trends between faces are barely tested. No measured case had a halogen, a precursor or a large ligand, or was on Mo or a silicide."], "members": [{"member": "Ru(0001)", "rev-vdW-DF2": 1.85, "r²SCAN+rVV10": 1.95, "optB88-vdW": 1.96, "RPBE": 1.94}, {"member": "Ru(10-15)", "rev-vdW-DF2": 1.54, "r²SCAN+rVV10": 1.58, "optB88-vdW": 1.69, "RPBE": 1.76}], "agreement": {"margin": 0.05, "all methods but RPBE": {"on_each_member's_sign": {"agree": 2, "disagree": 0}, "on_each_pair's_order": {"agree": 1, "disagree": 0}}, "all methods": {"on_each_member's_sign": {"agree": 2, "disagree": 0}, "on_each_pair's_order": {"agree": 1, "disagree": 0}}, "r²SCAN+rVV10 against rev-vdW-DF2": {"on_each_member's_sign": {"agree": 2, "disagree": 0}, "on_each_pair's_order": {"agree": 1, "disagree": 0}, "mean_difference": 0.07, "mean_absolute_difference_as_percent_of_the_mean_size": 4.1, "mean_absolute_difference_in_changes_between_members_as_percent_of_their_mean_size": 19.4}, "optB88-vdW against rev-vdW-DF2": {"on_each_member's_sign": {"agree": 2, "disagree": 0}, "on_each_pair's_order": {"agree": 1, "disagree": 0}, "mean_difference": 0.13, "mean_absolute_difference_as_percent_of_the_mean_size": 7.7, "mean_absolute_difference_in_changes_between_members_as_percent_of_their_mean_size": 12.9}, "RPBE against rev-vdW-DF2": {"on_each_member's_sign": {"agree": 2, "disagree": 0}, "on_each_pair's_order": {"agree": 1, "disagree": 0}, "mean_difference": 0.155, "mean_absolute_difference_as_percent_of_the_mean_size": 9.1, "mean_absolute_difference_in_changes_between_members_as_percent_of_their_mean_size": 41.9}}}]}